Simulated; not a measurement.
{"formula": "FeU2S5", "space_group": "C2/c", "property": "electric field gradients and quadrupole couplings", "method": {"name": "r²SCAN", "program": "dft", "known_error": "In our tests on 74 crystals, none a known magnet or with a U, 83 quadrupole couplings lay typically 10% from the measured ones, but small ones can be far off, and in four salts with nearly degenerate d orbitals Fe's Mössbauer splittings were mostly 1.6 to 3 times too large."}, "notes": ["The gradients are for atoms at rest. Vzz is the tensor's principal value of largest size. A coupling is the size of eQVzz/h, for the isotope's tabulated quadrupole moment Q (Stone, IAEA, INDC(NDS)-0833, 2021). A site's number counts its element's sites in the structure's order.", "Spin–orbit coupling is left out, which can move the gradients at and beside U. In our tests it moved some heavy elements' by next to nothing, and Bi's in Bi₂Se₃ by over half.", "The gradients are those of the magnetic state, whose order, uneven filling of the orbitals or slight distortion can give a site a gradient or an asymmetry that the structure's symmetry forbids. Where it makes a site's atoms differ, the largest is given. An NQR line leaves out the hyperfine field of that order, which would split it.", "The remaining notes are on the crystal's structure and ground state.", "A partly filled 5f shell has several states in r²SCAN, and a calculation can end in one that is up to 0.1 eV per atom above the lowest, with another gap and another ranking of the magnetic orders.", "The ground state's moments on uranium are the spins alone, without the orbital moments that spin–orbit coupling brings. The real moments on uranium, and their order, may be quite different, or they may vanish.", "r²SCAN puts the filled 5f levels of uranium too high and the empty ones too low, so the real gap may be much wider than r²SCAN's.", "With spin–orbit coupling a gap in r²SCAN is usually too narrow, so it needn't be nearer the real one than the gap without.", "r²SCAN can choose the wrong magnetic order, or give one to a crystal that really has none."], "values": {"sites": {"Fe": {"Vzz_1e21_V_per_m2": -11.8, "asymmetry": 0.15}, "U": {"Vzz_1e21_V_per_m2": null}, "S1": {"Vzz_1e21_V_per_m2": 1.05, "asymmetry": 0.06, "Vzz_axis": "at 30° to its shortest bond (to U)", "isotope": "33S", "quadrupole_coupling_size_MHz": 1.77, "highest_NQR_line_MHz": 0.885}, "S2": {"Vzz_1e21_V_per_m2": 3.84, "asymmetry": 0.6, "Vzz_axis": "towards a neighbouring Fe", "isotope": "33S", "quadrupole_coupling_size_MHz": 6.45, "highest_NQR_line_MHz": 3.41}, "S3": {"Vzz_1e21_V_per_m2": 5.3, "asymmetry": 0.39, "Vzz_axis": "at 26° to its shortest bond (to Fe)", "isotope": "33S", "quadrupole_coupling_size_MHz": 8.89, "highest_NQR_line_MHz": 4.56}}}, "structure": {"cell": {"a": 14.809, "b": 6.376, "c": 6.993, "beta": 97.69}, "sites": [["Fe", "4c", 0.25, 0.25, 0], ["U", "8f", 0.1062, 0.2202, 0.583], ["S", "4e", 0, 0.075, 0.25], ["S", "8f", 0.0918, 0.3796, 0.9307], ["S", "8f", 0.2193, 0.0758, 0.3112]], "relaxed_in": "r²SCAN", "starting_structure": "a calculated one from the Materials Project"}, "ground_state": {"method": "r²SCAN", "program": "dft", "energy_above_hull_meV_per_atom": 0, "magnetic_order": "antiferromagnetic"}, "notes_on_the_results": {"notes": ["In 10²¹ V/m², Vzz comes out as +14.5 (asymmetry 0.30) at U. That isn't given as a value, since the f shell may be partly filled, and this calculation can't be relied on for which of its orbitals are filled.", "By Löwdin's projections, S1's p orbital along the axis of Vzz holds 1.49 electrons, and the two across it 1.51 each on average; S2's p orbital along the axis of Vzz holds 1.53 electrons, and the two across it 1.54 each on average; S3's p orbital along the axis of Vzz holds 1.55 electrons, and the two across it 1.57 each on average. These counts move charge from anions to cations, so they compare only between sites with like neighbours, and to about 0.03 electron. In our tests an imbalance of under 0.2 electron followed the gradient poorly."]}, "run_times": {"this_property": ["r²SCAN single point with electric field gradients (16 atoms, 120 k-points, spin-polarised): 2.0 min on 16 vCPUs (AMD EPYC).", "r²SCAN single point (16 atoms, 120 k-points, spin-polarised): 2.3 min on 16 vCPUs (AMD EPYC).", "Together these used 68 vCPU-minutes."]}}